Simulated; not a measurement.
{"formula": "Ca(OH)2", "space_group": "P-3m1", "property": "the optical frequencies, with the atoms that move in each", "method": {"name": "lattice dynamics at Γ, starting from the crystal as relaxed in BEEF-vdW", "program": "VASP 6.6.1", "run_in": "BEEF-vdW", "as_run": ["VASP calculated the vibrations at Γ from displacements in BEEF-vdW, for the relaxed crystal."], "in_general": "The harmonic frequencies at the zone centre of the primitive cell are calculated in the ground state's own method and magnetic order, for a metal or an insulator. They leave out the longitudinal shift, anharmonicity and the rest of the zone, so they can't show that a crystal is stable. Against 15 or more crystals' measurements, r²SCAN's and HSE06's highest frequency was typically 2 or 3% off, more if soft. Our DFT code gives the force constants, or VASP the forces on displaced atoms, from which our own scripts take them. The scripts impose the crystal's symmetry and the acoustic sum rule, and find the modes."}, "notes": ["VASP calculated the vibrations at Γ from displacements in BEEF-vdW, for the relaxed crystal."], "structure": {"cell": {"a": 3.652, "c": 5.254}, "sites": [["Ca", "1a", 0, 0, 0], ["O", "2d", "1/3", "2/3", 0.2189], ["H", "2d", "1/3", "2/3", 0.4017]], "relaxed_in": "BEEF-vdW", "starting_structure": "a measured one from the Crystallography Open Database"}, "values": {"lowest_optical_vibration_at_Γ_in_cm⁻¹": 231, "highest_vibration_at_Γ_without_the_longitudinal_shift_in_cm⁻¹": 3779}, "notes_on_the_results": {"notes": ["Optical vibrations at Γ in cm⁻¹, each with the element that has the largest share of its kinetic energy: 231 (×2, 99% O), 258 (×2, 54% O), 344 (94% O), 344 (51% O), 382 (×2, 97% H), 609 (×2, 99% H), 3774 (94% H), 3779 (94% H). In a polar crystal these are the transverse frequencies.", "Each element's frequency in cm⁻¹, if one of its atoms moved in every primitive cell, all in step, with the other atoms held, as a root mean square over sites and directions: Ca 197, O 580 and H 2157. That leaves out the forces between an atom and its own copies, the nearest 3.7 Å away, so an atom that moved alone could be far faster. The root mean square of all the frequencies at Γ, with the three acoustic ones as zero, is 1415 cm⁻¹."]}, "run_times": {"this_calculation": ["VASP, BEEF-vdW forces in one displaced cell for Γ phonons, 5 runs (5 atoms, 240 k-points): 24 to 88 s each on 16 vCPUs, summing to 5.1 min."]}}